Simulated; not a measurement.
{"material": "amorphous Ga₀.₈Al₀.₂O₁.₅ on GaN", "family": "amorphous insulators on GaN and silicon carbide", "design": {"channel": "GaN", "host": "Ga", "guest": "Al", "share": 0.2, "nitrogen": 0}, "what": "one cell of amorphous Ga₀.₈Al₀.₂O₁.₅", "formula": "Al10Ga40O75", "method": "Quenched from the melt with the learned potential PET-MAD, which also gave the vibrations, and relaxed with its cell in r²SCAN (our DFT code). The gap with vibrations is from one snapshot, so its difference from the gap at rest is noisy. A gap is at Γ. It passes over one filled level for every 20 anions, and up to as many empty ones that are spread over fewer than ten atoms. The optical permittivity is from r²SCAN in VASP.", "check_against_measurements": {"summary": "Barriers for holes were compared with 18 photoemission values from three groups, mostly of simple oxides on GaN. A change of insulator within one group's values was 0.63 eV off, against 1.03 eV for predicting no change, but among the metal oxides alone it was hardly better than predicting no change. Barriers for electrons failed the same check (1.6 eV off, no better than no change), and oxynitrides, the interface's own dipole and the other properties are unchecked.", "properties": {"barrier for holes": {"bar": "missed, with an error in a change of 0.63 eV, where 0.5 was allowed and predicting no change gives 1.03", "least_change_taken_as_resolved": "0.65 eV"}}, "failed": {"barrier for electrons": "an error in a change of 1.63 eV, against a bar of 0.50 and 1.60 for predicting no change"}}, "known_limit": "Against 12 measured cases on GaN and SiC, ten of this method's conduction edges were within about 0.8 eV, as often high as low. MgO's was about 3 eV too low, and that of an oxide of Al and Ti 1.5 eV too high. So a change in the barrier for electrons between insulators was no better than predicting none.", "caveats": ["By our own rule, a cell is partly crystallised if its cations' strongest Bragg peak is over half a perfect crystal's. Glassy ones have 0.15 to 0.4 of it, and some lie between.", "The hybrid's gaps of these glasses can miss those of real films by about 2 eV either way. Silica's is 9.9 eV against a measured 8.9 (Afanas'ev and Stesmans, 2000), and MgO's barriers on GaN are 2.3 eV for holes and 0.1 for electrons, against a measured 1.2 and 2.8 (Supardan and colleagues, 2019)."], "quench_ps": 13.8, "partly_crystallised": false, "density_g_cm3": 4.508, "optical_permittivity_zz": 3.17, "gap_ev": {"r2scan": 2.879, "hse06": 4.017, "dielectric_dependent_pbe0": 5.42, "dielectric_dependent_pbe0_with_vibrations": 5.243}, "cations": {"Al": {"anions_around": 4.3, "median_bond_angstrom": 1.78}, "Ga": {"anions_around": 4.6, "median_bond_angstrom": 1.9}}, "largest_force_left_ev_angstrom": 0.024, "structure_from_learned_potential": {"lattice_angstrom": [[11.642, 0.0, 0.0], [0.0, 11.642, 0.0], [0.0, 0.0, 11.642]], "sites_fractional": [["Ga", 0.7462, 0.2274, 0.8195], ["O", 0.3956, 0.4602, 0.3893], ["O", 0.5896, 0.2546, 0.0806], ["O", 0.988, 0.078, 0.3451], ["Ga", 0.2257, 0.3904, 0.7451], ["Al", 0.9586, 0.5001, 0.366], ["O", 0.0387, 0.4716, 0.4925], ["Ga", 0.424, 0.7774, 0.2237], ["Ga", 0.3455, 0.8869, 0.6589], ["Ga", 0.0312, 0.0698, 0.5071], ["Ga", 0.0241, 0.8239, 0.9776], ["O", 0.1771, 0.5402, 0.7809], ["O", 0.1808, 0.0553, 0.4524], ["O", 0.3829, 0.8001, 0.072], ["O", 0.8876, 0.6519, 0.6807], ["Ga", 0.5658, 0.6081, 0.8775], ["Ga", 0.8513, 0.2234, 0.5603], ["O", 0.7201, 0.6146, 0.8372], ["Ga", 0.311, 0.1482, 0.7278], ["Ga", 0.2302, 0.9199, 0.3862], ["O", 0.4805, 0.0176, 0.0499], ["Ga", 0.9865, 0.0783, 0.974], ["O", 0.6044, 0.0637, 0.2542], ["O", 0.0265, 0.0353, 0.6767], ["O", 0.8157, 0.9258, 0.2988], ["O", 0.3202, 0.6118, 0.6025], ["O", 0.8819, 0.4967, 0.05], ["Ga", 0.3183, 0.6275, 0.7729], ["O", 0.5413, 0.4623, 0.9385], ["O", 0.1765, 0.2389, 0.7516], ["Ga", 0.2491, 0.1555, 0.3201], ["O", 0.0877, 0.8596, 0.3169], ["O", 0.3905, 0.2362, 0.6169], ["Ga", 0.3261, 0.7123, 0.468], ["O", 0.6026, 0.3064, 0.2967], ["O", 0.8159, 0.2439, 0.2438], ["O", 0.6783, 0.0978, 0.8785], ["O", 0.2198, 0.4113, 0.2225], ["O", 0.1457, 0.1845, 0.1982], ["Ga", 0.9809, 0.2043, 0.2445], ["Ga", 0.5729, 0.8124, 0.547], ["O", 0.3211, 0.7998, 0.331], ["O", 0.8893, 0.7324, 0.9603], ["Ga", 0.4463, 0.0676, 0.193], ["Ga", 0.8511, 0.5857, 0.9224], ["Ga", 0.5447, 0.8557, 0.0331], ["Ga", 0.5194, 0.0628, 0.8998], ["Al", 0.8034, 0.5418, 0.1723], ["Al", 0.7541, 0.7079, 0.7196], ["Ga", 0.0369, 0.6241, 0.7596], ["O", 0.9624, 0.5, 0.8475], ["O", 0.4373, 0.4473, 0.1277], ["O", 0.7772, 0.8555, 0.753], ["O", 0.5615, 0.8507, 0.2067], ["O", 0.3894, 0.2159, 0.2148], ["O", 0.816, 0.4845, 0.3126], ["Al", 0.8186, 0.79, 0.0872], ["O", 0.3443, 0.5863, 0.9384], ["O", 0.9998, 0.223, 0.9036], ["Ga", 0.8155, 0.9324, 0.4628], ["Al", 0.6613, 0.9252, 0.2892], ["O", 0.4914, 0.9156, 0.6251], ["O", 0.2349, 0.6185, 0.1512], ["O", 0.8899, 0.9913, 0.8781], ["O", 0.7169, 0.8889, 0.0381], ["Al", 0.4931, 0.3218, 0.1924], ["Al", 0.9516, 0.3766, 0.9573], ["O", 0.3731, 0.4056, 0.7982], ["Ga", 0.2097, 0.2971, 0.1085], ["Ga", 0.49, 0.3195, 0.7188], ["O", 0.1046, 0.9691, 0.9502], ["O", 0.5711, 0.6867, 0.0139], ["O", 0.0739, 0.3863, 0.0515], ["O", 0.6735, 0.4742, 0.1244], ["Ga", 0.6587, 0.3722, 0.9947], ["O", 0.0899, 0.6713, 0.6138], ["Ga", 0.5012, 0.583, 0.5955], ["O", 0.2453, 0.2734, 0.4206], ["Ga", 0.077, 0.7027, 0.3266], ["Ga", 0.1032, 0.3288, 0.4622], ["O", 0.9553, 0.8517, 0.1213], ["Ga", 0.1842, 0.8824, 0.8365], ["Ga", 0.7447, 0.3496, 0.3517], ["O", 0.298, 0.7868, 0.7778], ["O", 0.0158, 0.5777, 0.2389], ["Ga", 0.3374, 0.5164, 0.2564], ["O", 0.8652, 0.2232, 0.7176], ["Al", 0.3865, 0.4347, 0.9547], ["Al", 0.9545, 0.7082, 0.5564], ["O", 0.7998, 0.3232, 0.9418], ["Ga", 0.7298, 0.9429, 0.8848], ["O", 0.6526, 0.6911, 0.613], ["Ga", 0.1718, 0.5549, 0.5444], ["O", 0.0188, 0.2275, 0.556], ["O", 0.4637, 0.6274, 0.2425], ["O", 0.9476, 0.6593, 0.4166], ["O", 0.484, 0.6962, 0.4803], ["Ga", 0.5509, 0.5737, 0.1246], ["O", 0.261, 0.8455, 0.5313], ["O", 0.2223, 0.4067, 0.5854], ["Ga", 0.0231, 0.1846, 0.7428], ["O", 0.8537, 0.0703, 0.5244], ["O", 0.7686, 0.6832, 0.1737], ["O", 0.0034, 0.3407, 0.33], ["O", 0.63, 0.3218, 0.7838], ["Ga", 0.9673, 0.9597, 0.2382], ["O", 0.496, 0.4267, 0.5916], ["O", 0.2017, 0.6261, 0.4001], ["O", 0.265, 0.9981, 0.743], ["Al", 0.284, 0.6939, 0.0289], ["O", 0.6613, 0.8928, 0.4415], ["O", 0.4369, 0.1665, 0.8216], ["Ga", 0.6783, 0.1897, 0.1996], ["O", 0.916, 0.8552, 0.5592], ["O", 0.1642, 0.753, 0.9633], ["O", 0.48, 0.6292, 0.7512], ["O", 0.5624, 0.9069, 0.879], ["Ga", 0.1182, 0.5062, 0.1461], ["O", 0.3008, 0.3179, 0.9895], ["Ga", 0.9304, 0.9153, 0.731], ["Ga", 0.3639, 0.3595, 0.5052], ["O", 0.7634, 0.3307, 0.5006], ["O", 0.0374, 0.8059, 0.7955], ["O", 0.948, 0.0885, 0.1262], ["O", 0.3288, 0.0198, 0.2896]]}, "structure_after_r2scan": {"lattice_angstrom": [[11.706, -0.015, -0.099], [-0.015, 11.602, 0.123], [-0.099, 0.123, 11.553]], "sites_fractional": [["Ga", 0.7553, 0.2351, 0.8182], ["O", 0.4053, 0.4244, 0.3683], ["O", 0.6038, 0.2256, 0.0413], ["O", 0.9832, 0.0739, 0.3469], ["Ga", 0.228, 0.3874, 0.7541], ["Al", 0.9574, 0.4999, 0.3651], ["O", 0.0442, 0.4696, 0.4908], ["Ga", 0.4259, 0.7742, 0.2242], ["Ga", 0.351, 0.8856, 0.6628], ["Ga", 0.0305, 0.0655, 0.5091], ["Ga", 0.0213, 0.8302, 0.9742], ["O", 0.1772, 0.5385, 0.777], ["O", 0.1777, 0.0516, 0.4523], ["O", 0.3805, 0.8011, 0.0723], ["O", 0.8908, 0.6547, 0.6747], ["Ga", 0.5702, 0.6158, 0.8796], ["Ga", 0.8518, 0.224, 0.5558], ["O", 0.7226, 0.6161, 0.8368], ["Ga", 0.3182, 0.1475, 0.7392], ["Ga", 0.2316, 0.918, 0.3854], ["O", 0.4736, 0.0202, 0.0568], ["Ga", 0.9875, 0.0792, 0.9709], ["O", 0.6022, 0.0664, 0.2547], ["O", 0.0278, 0.0348, 0.6794], ["O", 0.8148, 0.9262, 0.2938], ["O", 0.3225, 0.6112, 0.6032], ["O", 0.8845, 0.4992, 0.053], ["Ga", 0.3207, 0.6241, 0.7753], ["O", 0.5353, 0.4723, 0.9444], ["O", 0.1812, 0.2352, 0.7527], ["Ga", 0.2468, 0.1527, 0.326], ["O", 0.0918, 0.856, 0.3165], ["O", 0.3978, 0.233, 0.6244], ["Ga", 0.3302, 0.7143, 0.472], ["O", 0.6013, 0.3071, 0.2815], ["O", 0.8091, 0.238, 0.2383], ["O", 0.6877, 0.0997, 0.8601], ["O", 0.2163, 0.4144, 0.2245], ["O", 0.1425, 0.1848, 0.2047], ["Ga", 0.9747, 0.2029, 0.2431], ["Ga", 0.5758, 0.8102, 0.5415], ["O", 0.3205, 0.7957, 0.3293], ["O", 0.8881, 0.7376, 0.9583], ["Ga", 0.4441, 0.0716, 0.1994], ["Ga", 0.8542, 0.5893, 0.9247], ["Ga", 0.5417, 0.8589, 0.0336], ["Ga", 0.5378, 0.0892, 0.9244], ["Al", 0.7965, 0.5392, 0.1685], ["Al", 0.7582, 0.7067, 0.7159], ["Ga", 0.0398, 0.6282, 0.7583], ["O", 0.9654, 0.5066, 0.8498], ["O", 0.4315, 0.4354, 0.1269], ["O", 0.776, 0.8555, 0.7472], ["O", 0.5622, 0.8467, 0.2078], ["O", 0.3821, 0.2172, 0.2245], ["O", 0.8155, 0.4821, 0.3105], ["Al", 0.8197, 0.7918, 0.0872], ["O", 0.3379, 0.5875, 0.9435], ["O", 0.0006, 0.2244, 0.899], ["Ga", 0.8164, 0.9368, 0.4577], ["Al", 0.6614, 0.9273, 0.2846], ["O", 0.4943, 0.9087, 0.6218], ["O", 0.2212, 0.6242, 0.1514], ["O", 0.8919, 0.9832, 0.8803], ["O", 0.7181, 0.8921, 0.0385], ["Al", 0.4587, 0.3441, 0.251], ["Al", 0.9503, 0.3781, 0.9567], ["O", 0.3753, 0.4126, 0.8027], ["Ga", 0.2068, 0.2963, 0.1122], ["Ga", 0.4902, 0.3217, 0.7313], ["O", 0.1058, 0.9728, 0.9448], ["O", 0.5678, 0.6892, 0.0172], ["O", 0.066, 0.3787, 0.0581], ["O", 0.6715, 0.4696, 0.1164], ["Ga", 0.6527, 0.3673, 0.9805], ["O", 0.0938, 0.6718, 0.6088], ["Ga", 0.509, 0.5844, 0.6015], ["O", 0.2449, 0.2704, 0.4275], ["Ga", 0.0837, 0.6982, 0.3181], ["Ga", 0.1031, 0.3258, 0.4603], ["O", 0.9579, 0.8509, 0.1213], ["Ga", 0.1857, 0.8819, 0.8361], ["Ga", 0.7449, 0.3437, 0.3427], ["O", 0.2964, 0.7835, 0.7775], ["O", 0.0171, 0.5745, 0.239], ["Ga", 0.3169, 0.5316, 0.2696], ["O", 0.8688, 0.2318, 0.7134], ["Al", 0.3828, 0.4359, 0.9649], ["Al", 0.9597, 0.7123, 0.5507], ["O", 0.8047, 0.3283, 0.9406], ["Ga", 0.7273, 0.9432, 0.88], ["O", 0.6539, 0.6856, 0.611], ["Ga", 0.1752, 0.5519, 0.5488], ["O", 0.0198, 0.2249, 0.556], ["O", 0.4531, 0.6191, 0.2375], ["O", 0.9556, 0.659, 0.413], ["O", 0.4865, 0.6916, 0.4766], ["Ga", 0.5399, 0.5598, 0.1166], ["O", 0.2657, 0.8456, 0.5321], ["O", 0.23, 0.4051, 0.59], ["Ga", 0.0263, 0.1861, 0.7394], ["O", 0.852, 0.0701, 0.5276], ["O", 0.7722, 0.6828, 0.1725], ["O", 0.9984, 0.337, 0.3311], ["O", 0.6311, 0.3311, 0.8017], ["Ga", 0.9674, 0.9585, 0.2367], ["O", 0.4955, 0.428, 0.5949], ["O", 0.2166, 0.6111, 0.3933], ["O", 0.2724, 0.9971, 0.7449], ["Al", 0.2799, 0.6971, 0.0296], ["O", 0.6634, 0.893, 0.4385], ["O", 0.4417, 0.1788, 0.8345], ["Ga", 0.6674, 0.1941, 0.1834], ["O", 0.9214, 0.8591, 0.553], ["O", 0.1614, 0.7585, 0.9619], ["O", 0.4814, 0.6351, 0.7529], ["O", 0.5614, 0.9234, 0.8846], ["Ga", 0.1106, 0.5039, 0.1417], ["O", 0.2816, 0.3268, 0.9834], ["Ga", 0.9292, 0.9153, 0.7296], ["Ga", 0.3651, 0.3531, 0.5133], ["O", 0.7587, 0.3263, 0.4951], ["O", 0.0384, 0.8052, 0.7901], ["O", 0.9509, 0.0886, 0.1237], ["O", 0.3292, 0.0185, 0.2959]]}, "run_times": ["r²SCAN and HSE06 on the channel's crystal in our DFT code (4 atoms): 11 s on 16 vCPUs (Intel Xeon).", "melt, quench and vibrations of the glass with PET-MAD, 6 runs (125 atoms): 2,249 to 2,821 s each on 4 vCPUs (AMD EPYC).", "r²SCAN relaxation of the glass in our DFT code, 6 runs (125 atoms): 115 to 425 s each on 16 vCPUs (AMD EPYC, Intel Xeon).", "levels of the glass in our DFT code, once with HSE06 and twice with dielectric-dependent PBE0, 6 runs (125 atoms): 427 to 849 s each on 16 vCPUs (AMD EPYC, Intel Xeon).", "melt and quench of the insulator on the channel with PET-MAD, 10 runs (302 atoms): 1,309 to 2,416 s each on 16 vCPUs (AMD EPYC, Intel Xeon).", "r²SCAN relaxation of the stack in our DFT code, 10 runs (392 atoms): 257 to 1,077 s each on 16 vCPUs (AMD EPYC, Intel Xeon)."]}